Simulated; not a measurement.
{"formula": "C3H4Cl2CuN2S", "space_group": "P2_1/c", "property": "band gap and magnetic moments under pressure", "method": {"name": "r²SCAN+rVV10, from cells of slightly less and more volume with the shape and atoms relaxed, at 0 K", "program": "dft", "known_error": "In our tests of r²SCAN on nine mostly stiff crystals without moments, the gap's dE/d ln V was on average 1.0 eV from the measured one and its dE/dP 7 meV per GPa, though a soft crystal's error per GPa can be many times that, and those tests say nothing of a magnet's slopes."}, "notes": ["Its molecules, chains or layers are only weakly bound to one another, so the modulus, and any slope per GPa, is rough.", "The remaining notes are on the crystal's structure and ground state.", "r²SCAN binds monovalent Cu in halides too weakly against divalent Cu and the metal, by 0.3 to 0.5 eV for each Cu atom in our tests against measurement. So it makes the real CuCl, CuBr and CuI unstable, and halides with less Cu too stable.", "Without a U, the gap in r²SCAN+rVV10 of a compound with moments on an open d shell can be several times too narrow.", "r²SCAN+rVV10 can choose the wrong magnetic order, or give one to a crystal that really has none."], "caution": "Some of these results are doubtful; see the notes after them.", "structure": {"cell": {"a": 7.845, "b": 11.911, "c": 7.061, "beta": 100.09}, "sites": [["Cu", "4e", 0.2284, 0.2361, 0.1887], ["C", "4e", 0.203, 0.5521, 0.7496], ["C", "4e", 0.2382, 0.5065, 0.5667], ["C", "4e", 0.293, 0.0238, 0.7507], ["N", "4e", 0.2289, 0.1001, 0.0164], ["N", "4e", 0.256, 0.1163, 0.8329], ["H", "4e", 0.1215, 0.6266, 0.7219], ["H", "4e", 0.139, 0.0106, 0.325], ["H", "4e", 0.3233, 0.5791, 0.841], ["H", "4e", 0.3215, 0.023, 0.6067], ["S", "4e", 0.2923, 0.5921, 0.3906], ["Cl", "4e", 0.0188, 0.1914, 0.4568], ["Cl", "4e", 0.458, 0.1728, 0.4047]], "relaxed_in": "r²SCAN+rVV10", "starting_structure": "a measured one from the Crystallography Open Database"}, "values": {"gap_slope_with_pressure_meV_per_GPa": -18.2, "gap_slope_with_log_volume_eV": 0.32, "least_direct_gap_slope_with_log_volume_eV": 0.54, "log_moment_slope_with_log_volume": 0.03, "hydrostatic_bulk_modulus_GPa": 17.3}, "ground_state": {"method": "r²SCAN+rVV10", "program": "dft", "energy_above_hull_meV_per_atom": 258, "band_gap_eV": 1.48, "magnetic_order": "antiferromagnetic"}, "notes_on_the_results": {"notes": ["With 2% less and more volume (steps of 0.02 in ln V), and the shape and atoms relaxed, in the same magnetic order, the pressure changes by +0.37 and −0.32 GPa, which is a bulk modulus of 17.3 GPa. Each 1% of volume changes a by 1.01%, b by 0.03% and c by −0.02%, and the angles too.", "The r²SCAN+rVV10 gap changes by −7 meV when squeezed and by +6 meV when stretched, so dE/d ln V is 0.32 eV and dE/dP is −18.2 meV per GPa.", "The least direct gap changes by −11 meV when squeezed and by +10 meV when stretched, so its dE/d ln V is 0.54 eV and its dE/dP is −31.1 meV per GPa.", "The integral of the spin density's size, which is 0.09 μB per atom, changes by −0.07% when squeezed and by +0.06% when stretched, so d ln m/d ln V is 0.03.", "A slope of under 1 eV in the volume is within the method's error, so even its sign is unsure."]}, "run_times": {"this_property": ["r²SCAN+rVV10 relaxation in a fixed cell, 7 runs (52 atoms, 60 k-points, spin-polarised): from 2.6 min to 8.3 min (both of those: 7 steps) on 16 vCPUs, summing to 27 min.", "r²SCAN+rVV10 single point with band energies, 3 runs (52 atoms, 60 k-points, bands at 41 k-points, spin-polarised): 81 s to 1.8 min each on 16 vCPUs (AMD EPYC), summing to 4.7 min.", "Together these used 8.5 vCPU-hours."]}}